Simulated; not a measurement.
{"formula": "Ta2AlC", "space_group": "P6_3/mmc", "property": "vacancy", "of": {"defect": "Al vacancy", "charge": 0}, "method": {"name": "r²SCAN supercell, relaxed in a fixed cell", "program": "dft", "known_error": "In 25 pure metals the vacancy's energy was 0.3 eV from the measured one on average and up to 1.1 eV off; no alloy or metallic compound was checked, and of magnetic compounds only two oxides, whose O vacancies were 0.3 and 0.9 eV too high."}, "notes": ["It is in a supercell of 96 atoms that repeats every 10.7 Å.", "In the compound the chemical potential of Al is at most its element's, and wherever it is lower, the vacancy costs less by as much.", "The values leave out spin–orbit coupling."], "values": {"formation_energy_with_its_atom_put_in_its_element_eV": 2.95, "the_same_with_no_atom_moved_eV": 3.09, "element_as": "fcc Al (space group Fm-3m)", "change_of_net_moment_muB": 0.0}, "structure": {"cell": {"a": 3.075, "c": 13.932}, "sites": [["Ta", "4f", "1/3", "2/3", 0.5904], ["Al", "2c", "1/3", "2/3", 0.25], ["C", "2a", 0, 0, 0]], "relaxed_in": "r²SCAN", "starting_structure": "a calculated one from the Materials Project"}, "ground_state": {"method": "r²SCAN", "program": "dft", "energy_above_hull_meV_per_atom": 5, "magnetic_order": "none"}, "notes_on_the_results": {"notes": ["Relaxing moves the nearest atoms: 6 Ta by under 0.01 Å on average; 6 Al by 0.08 Å inwards on average.", "A learned potential (PET-OMat) gave DFT its first guess, and found no other low minimum by pushing the atoms around this vacancy."]}, "run_times": {"this_property": ["The learned potential PET-OMat, relaxations of a supercell with a vacancy (95 atoms, 1 defect position): 67 s on 16 vCPUs (AMD EPYC).", "r²SCAN relaxation in a fixed cell, 2 runs (18 k-points): 59 s (96 atoms, 4 steps) and 1.8 min (95 atoms, 6 steps) on 16 vCPUs.", "r²SCAN single point, 4 runs (95 atoms): from 36 s (18 k-points) to 2.7 min (180 k-points) on 16 vCPUs (AMD EPYC), summing to 6.3 min.", "r²SCAN single point, 2 runs (8 atoms): 7 s (216 k-points) and 14 s (2,160 k-points) on 4 vCPUs (AMD EPYC).", "Together these used 2.7 vCPU-hours.", "Its runs, timed or not, include those on the perfect crystal, but not any shared ones behind its element's energy."]}}